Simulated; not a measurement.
{"formula": "Ba2ScAlS5", "space_group": "Cmc2_1", "property": "band gap under pressure", "method": {"name": "r²SCAN+rVV10, from cells of slightly less and more volume with the shape and atoms relaxed, at 0 K", "program": "dft", "known_error": "In our tests of r²SCAN on nine mostly stiff crystals without moments, the gap's dE/d ln V was on average 1.0 eV from the measured one and its dE/dP 7 meV per GPa, though a soft crystal's error per GPa can be many times that."}, "notes": ["The remaining notes are on the crystal's structure and ground state.", "The gap in r²SCAN+rVV10 is typically 20 to 30% too narrow, by our tests."], "caution": "Some of these results are doubtful; see the notes after them.", "structure": {"cell": {"a": 3.941, "b": 17.802, "c": 12.74}, "sites": [["Ba", "4a", 0, 0.119, 0], ["Ba", "4a", 0, 0.1318, 0.3665], ["Sc", "4a", 0, 0.2084, 0.6605], ["Al", "4a", 0, 0.438, 0.2506], ["S", "4a", 0, 0.0507, 0.654], ["S", "4a", 0, 0.2945, 0.0309], ["S", "4a", 0, 0.3148, 0.3021], ["S", "4a", 0, 0.3452, 0.6802], ["S", "4a", 0, 0.4995, 0.4004]], "relaxed_in": "r²SCAN+rVV10", "starting_structure": "a calculated one from the Alexandria database"}, "values": {"gap_slope_with_pressure_meV_per_GPa": null, "gap_slope_with_log_volume_eV": null, "least_direct_gap_slope_with_log_volume_eV": 1.05, "hydrostatic_bulk_modulus_GPa": 49.1}, "ground_state": {"method": "r²SCAN+rVV10", "program": "dft", "energy_above_hull_meV_per_atom": 21, "band_gap_eV": 2.25, "magnetic_order": "none"}, "notes_on_the_results": {"notes": ["With 2% less and more volume (steps of 0.02 in ln V), and the shape and atoms relaxed, the pressure changes by +1.03 and −0.93 GPa, which is a bulk modulus of 49.1 GPa. Each 1% of volume changes a by 0.22%, b by 0.43% and c by 0.35%.", "The r²SCAN+rVV10 gap changes by −54 meV when squeezed and by +37 meV when stretched. Those make no single slope. The squeezed side alone gives a dE/d ln V of 2.69 eV and the stretched side 1.84, and neither counts as a result.", "The least direct gap changes by −23 meV when squeezed and by +19 meV when stretched, so its dE/d ln V is 1.05 eV and its dE/dP is −21.5 meV per GPa."]}, "run_times": {"this_property": ["r²SCAN+rVV10 relaxation in a fixed cell, 8 runs (18 atoms, 120 k-points): from 16 s (1 step) to 52 s (6 steps) on 16 vCPUs (AMD EPYC), summing to 4.8 min.", "r²SCAN+rVV10 single point with band energies, 3 runs (18 atoms, bands at 55 k-points): from 18 s to 22 s (both of those: 24 k-points) on 16 vCPUs (AMD EPYC), summing to 60 s.", "Together these used 92 vCPU-minutes."]}}